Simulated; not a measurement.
{"formula": "Mg2RhGa", "space_group": "P6_3/mmc", "property": "plasma frequency and Fermi velocity", "method": {"name": "r²SCAN", "program": "The DFT code and BoltzTraP2 26.3.1", "known_error": "In our tests on 28 metals, its plasma frequencies missed the measured ones by 13% in the median and were mostly too high, most of all in the magnets Fe and FeSn, at 1.7 and 2.6 times the measured."}, "notes": ["BoltzTraP2 interpolated the bands from 288 irreducible k-points. The sums over the Fermi surface are at 300 K, without spin–orbit coupling. The plasma frequency is Drude's, unscreened. All electrons are taken to have one mean free path λ, which isn't calculated. Correlations that make electrons heavier are left out."], "structure": {"cell": {"a": 4.323, "c": 8.635}, "sites": [["Mg", "4f", "1/3", "2/3", 0.5832], ["Rh", "2c", "1/3", "2/3", 0.25], ["Ga", "2b", 0, 0, 0.25]], "relaxed_in": "r²SCAN", "starting_structure": "a calculated one from the Alexandria database"}, "values": {"plasma_frequency_eV": 5.52, "rms_fermi_velocity_1e5_m_per_s": 5.84, "resistivity_times_mean_free_path_1e-16_ohm_m2": 10.7, "lowest_plasma_frequency_eV": 4.07, "highest_plasma_frequency_eV": 6.12, "resistivity_times_mean_free_path_along_best_axis_1e-16_ohm_m2": 9.19, "resistivity_times_mean_free_path_along_worst_axis_1e-16_ohm_m2": 15.6}, "ground_state": {"method": "r²SCAN", "program": "dft", "energy_above_hull_meV_per_atom": 11, "magnetic_order": "none"}, "notes_on_the_results": {"notes": ["The plasma frequency is 6.12 eV in the ab plane and 4.07 along c, with a root mean square of 5.52. On their own k-mesh, these sums have 0.60 states per eV and atom at the Fermi level.", "The resistivity times λ is 9.19 × 10⁻¹⁶ Ω m² in the ab plane and 15.6 along c, with a harmonic mean of 10.7."]}, "run_times": {"this_property": ["r²SCAN single point with band energies, 2 runs (8 atoms, 405 k-points): 11 s (bands at 64 k-points) and 14 s (bands at 135 k-points) on 4 vCPUs (AMD EPYC).", "r²SCAN single point with band energies, 3 runs (8 atoms, 405 k-points): from 8 s (bands at 288 k-points) to 13 s (bands at 320 k-points) on 16 vCPUs (AMD EPYC), summing to 31 s.", "BoltzTraP2, band interpolation and Boltzmann transport, 3 runs (8 atoms, 5 bands): from 12 s (135 irreducible k-points) to 15 s (288 irreducible k-points) on 4 vCPUs (AMD EPYC), summing to 40 s.", "Together these used 13 vCPU-minutes."]}}